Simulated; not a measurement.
{"formula": "Ca3Ni2Ge2", "space_group": "Pbcm", "property": "Bader charges", "method": {"name": "r²SCAN, with Bader's analysis of the density", "program": "our DFT code", "known_error": "In our tests on over 100 crystals, our DFT code's and VASP's mean charges of an element differed by 0.01 e in the median, and by about 0.3 e at most, in perchlorates, where our DFT code's match a calculation with all the electrons."}, "notes": ["Sites are numbered by element in the order of the structure's list, and are given only where an element's atoms differ by 0.05 e or more.", "A Bader charge is not an oxidation state: in a salt it's usually smaller, and in an alloy it also counts how the atoms share the space.", "Our own script averages the atoms' charges, and gives any maximum of the density on a bond between two like atoms of a non-metal or metalloid to those atoms.", "Electrons between the atoms, as in an electride, count as an atom's unless the density has a maximum there."], "structure": {"cell": {"a": 5.575, "b": 7.974, "c": 12.819}, "sites": [["Ca", "4d", 0.1503, 0.2406, 0.25], ["Ca", "8e", 0.3658, 0.6138, 0.6034], ["Ni", "8e", 0.1158, 0.5238, 0.0834], ["Ge", "4c", 0.1097, 0.25, 0], ["Ge", "4d", 0.3236, 0.5878, 0.25]], "relaxed_in": "r²SCAN", "starting_structure": "a calculated one from the Alexandria database"}, "values": {"mean_charges_e": {"Ca": 1.32, "Ni": -0.68, "Ge": -1.3}, "charges_of_unlike_sites_e": {"Ge1": -0.93, "Ge2": -1.66}, "mean_basin_volumes_Å3": {"Ca": 14.6, "Ni": 19.7, "Ge": 29.7}}, "ground_state": {"method": "r²SCAN", "program": "our DFT code", "energy_above_hull_meV_per_atom": 2, "magnetic_order": "none"}, "run_times": {"this_property": ["Our DFT code, r²SCAN single point with Bader charges (28 atoms, 168 k-points): 60 s on 16 vCPUs (Intel Xeon)."]}}